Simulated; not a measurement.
{"formula": "SrCa2P2", "space_group": "P-3m1", "property": "surface energy and band edges", "of": {"face": "(1 0 -1 1)", "termination": "Ca, with P at 0.80 Å beneath it as cut"}, "method": {"name": "r²SCAN+rVV10 on a slab, with HSE06 for the band edges that are marked so", "program": "dft", "known_error": "In our tests on ten faces, ionisation energies were on average 0.4 eV off in HSE06 and 0.8 in r²SCAN, and up to 1.1 and 1.7 too low (MgO), and seven faces' affinities 0.3 and 0.4 eV off on average, and up to 0.9 and 1.2; the surface energy is untested."}, "notes": ["The cut breaks 5.0 Ca–P (2.83 Å) and 5.0 Sr–P (3.26 Å) bonds per nm², for the two new faces together.", "The slab is bare and stoichiometric. A learned potential (PET-OMat) chose its cut and starting positions, from which r²SCAN+rVV10 relaxed it, with its middle held. A reconstruction may have been missed.", "The remaining notes are on the crystal's structure and ground state.", "The gap in r²SCAN+rVV10 is typically 20 to 30% too narrow, by our tests."], "values": {"surface_energy_J_per_m2": 0.66, "ionisation_energy_eV": 3.42, "electron_affinity_eV": 1.49, "ionisation_energy_hse06_eV": 3.57, "electron_affinity_hse06_eV": 1.25, "gap_at_face_eV": 1.93, "tensile_surface_stress_averaged_over_directions_N_per_m": 1.0, "outer_atoms_move_out_from_slab_middle_A": {"Ca": -0.06}}, "structure": {"cell": {"a": 4.689, "c": 7.435}, "sites": [["Sr", "1a", 0, 0, 0], ["Ca", "2d", "1/3", "2/3", 0.3532], ["P", "2d", "1/3", "2/3", 0.7555]], "relaxed_in": "r²SCAN+rVV10", "starting_structure": "a calculated one from the Alexandria database", "slab": {"atoms": 30, "thickness_A": 21.4, "surface_cell": {"a": 4.69, "b": 8.79, "gamma": 74.5}}}, "ground_state": {"method": "r²SCAN+rVV10", "program": "dft", "energy_above_hull_meV_per_atom": 0, "magnetic_order": "none"}, "run_times": {"this_property": ["The learned potential PET-OMat, first guess at the structure, which DFT may not use (5 atoms): 7 s on 4 vCPUs (Intel Xeon).", "The learned potential PET-OMat, screening and relaxations of candidate slabs, 3 runs (at most 128 atoms): from 22 s (1 face) to 2.5 min (12 faces) on 16 vCPUs (Intel Xeon), summing to 3.5 min.", "r²SCAN+rVV10 relaxation in a fixed cell (10 atoms, 16 k-points, cell with vacuum, 4 steps): 18 s on 4 vCPUs (AMD EPYC).", "r²SCAN+rVV10 relaxation in a fixed cell, 4 runs (cell with vacuum): from 7 s (15 atoms, 16 k-points, 2 steps) to 18 s (40 atoms, 4 k-points, 4 steps) on 16 vCPUs (AMD EPYC), summing to 53 s.", "r²SCAN+rVV10 single point, 7 runs: from 6 s (5 atoms, 100 k-points) to 16 s (20 atoms, 9 k-points, cell with vacuum) on 4 vCPUs (AMD EPYC), summing to 78 s.", "r²SCAN+rVV10 single point, 3 runs (cell with vacuum): from 10 s (20 atoms, 15 k-points) to 34 s (40 atoms, 10 k-points) on 16 vCPUs (AMD EPYC), summing to 58 s.", "r²SCAN+rVV10 single point with band energies, 2 runs (cell with vacuum): 5 s (15 atoms, 25 k-points, bands at 12 k-points) and 31 s (30 atoms, 15 k-points, bands at 26 k-points) on 16 vCPUs (AMD EPYC).", "r²SCAN+rVV10 single point with band energies (5 atoms, 75 k-points, bands at 1 k-point): 8 s on 4 vCPUs (AMD EPYC).", "HSE06 single point with band energies (5 atoms, 75 k-points, bands at 4 k-points): 12 s on 16 vCPUs (AMD EPYC).", "HSE06 single point, 2 runs (9 k-points, cell with vacuum): 8 s (10 atoms) and 26 s (20 atoms) on 16 vCPUs (AMD EPYC).", "Together these used 1.9 vCPU-hours.", "These runs were for 3 cuts of its faces together."]}}